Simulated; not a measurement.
{"series": "Au in the voids of amorphous Ta–N", "what_changes": "the share of N", "about": "These values are gathered from the members' own records, and the series may have further members that aren't given here. A pair of members is compared in the methods that have both. The methods disagree on it if two put it in opposite orders, each by more than any stated margin, and it's otherwise too close to tell if one is within that margin. Signs are counted likewise. A percentage is null where the mean size is within the margin. Agreement between methods doesn't show that they're right.", "quantities": [{"quantity": "the mean solution energy of an extra atom that was put into a void, against its element, in eV", "methods_and_checks": ["Plane-wave PAW DFT, on paths that a learned potential proposed, in cells of 100 to 120 atoms that learned potentials quenched. The other methods are single points on them, and PBEsol's and RPBE's are scaled to their own volumes. This missed its check. It rests on three loose measurements of Cu's activation energy, with a mark of 25% on average. The last probably includes the energy of solution, and our mean top over the element is 58% under it. We found no value that we could use for amorphous Ta–N, Ta–Si–N, Ti–Si–N, W–N or a carbide. In 32 scored cases in metallic glasses the same barrier was on average 53% off, and too low in all. So these single hops' barriers and rates shouldn't be taken for those of long-range diffusion. No solution energy was checked. Sites differ, so in nitrides and carbides a case's mean solution energy has a standard error of about 0.24 eV (34% of its typical size), and its mean barrier one of 0.23 eV (18%). In other hosts those are 0.16 eV (26%) and 0.18 eV (16%)."], "members": [{"member": "amorphous Ta₄N", "note": "In 1 of 6 places it took a host atom's site. Its record has doubts on 1 of 6 places.", "r²SCAN": -0.44, "PBEsol": -0.52, "RPBE": -0.32}, {"member": "amorphous Ta₂N", "note": "In 2 of 6 places it took a host atom's site. Its record has doubts on 3 of 6 places.", "r²SCAN": 0.43, "PBEsol": 0.23, "RPBE": 0.46}, {"member": "amorphous TaN", "note": "Its record has doubts on 2 of 6 places.", "PBEsol": 0.65, "RPBE": 1.01}, {"member": "amorphous Ta₄N₅", "note": "Its record has doubts on 1 of 6 places.", "r²SCAN": 1.06, "PBEsol": 0.84, "RPBE": 1.17}]}, {"quantity": "the mean barrier of the lowest single hop that was found from where it came to rest, in eV", "methods_and_checks": ["Plane-wave PAW DFT, on paths that a learned potential proposed, in cells of 100 to 120 atoms that learned potentials quenched. The other methods are single points on them, and PBEsol's and RPBE's are scaled to their own volumes. This missed its check. It rests on three loose measurements of Cu's activation energy, with a mark of 25% on average. The last probably includes the energy of solution, and our mean top over the element is 58% under it. We found no value that we could use for amorphous Ta–N, Ta–Si–N, Ti–Si–N, W–N or a carbide. In 32 scored cases in metallic glasses the same barrier was on average 53% off, and too low in all. So these single hops' barriers and rates shouldn't be taken for those of long-range diffusion. No solution energy was checked. Sites differ, so in nitrides and carbides a case's mean solution energy has a standard error of about 0.24 eV (34% of its typical size), and its mean barrier one of 0.23 eV (18%). In other hosts those are 0.16 eV (26%) and 0.18 eV (16%)."], "members": [{"member": "amorphous Ta₄N", "note": "In 1 of 6 places it took a host atom's site. Its record has doubts on 1 of 6 places.", "r²SCAN": 2.31, "PBEsol": 2.25, "RPBE": 2.13}, {"member": "amorphous Ta₂N", "note": "In 2 of 6 places it took a host atom's site. Its record has doubts on 3 of 6 places.", "r²SCAN": 1.71, "PBEsol": 1.72, "RPBE": 1.54}, {"member": "amorphous TaN", "note": "Its record has doubts on 2 of 6 places.", "r²SCAN": 3.05, "PBEsol": 3.14, "RPBE": 2.84}, {"member": "amorphous Ta₄N₅", "note": "Its record has doubts on 1 of 6 places.", "PBEsol": 1.91, "RPBE": 1.93}]}, {"quantity": "the mean energy at that hop's top, against the guest's element, in eV", "methods_and_checks": ["Plane-wave PAW DFT, on paths that a learned potential proposed, in cells of 100 to 120 atoms that learned potentials quenched. The other methods are single points on them, and PBEsol's and RPBE's are scaled to their own volumes. This missed its check. It rests on three loose measurements of Cu's activation energy, with a mark of 25% on average. The last probably includes the energy of solution, and our mean top over the element is 58% under it. We found no value that we could use for amorphous Ta–N, Ta–Si–N, Ti–Si–N, W–N or a carbide. In 32 scored cases in metallic glasses the same barrier was on average 53% off, and too low in all. So these single hops' barriers and rates shouldn't be taken for those of long-range diffusion. No solution energy was checked. Sites differ, so in nitrides and carbides a case's mean solution energy has a standard error of about 0.24 eV (34% of its typical size), and its mean barrier one of 0.23 eV (18%). In other hosts those are 0.16 eV (26%) and 0.18 eV (16%)."], "members": [{"member": "amorphous Ta₄N", "note": "In 1 of 6 places it took a host atom's site. Its record has doubts on 1 of 6 places.", "r²SCAN": 1.87, "PBEsol": 1.73, "RPBE": 1.81}, {"member": "amorphous Ta₂N", "note": "In 2 of 6 places it took a host atom's site. Its record has doubts on 3 of 6 places.", "r²SCAN": 2.14, "PBEsol": 1.94, "RPBE": 2.0}, {"member": "amorphous TaN", "note": "Its record has doubts on 2 of 6 places.", "r²SCAN": 4.05, "PBEsol": 3.79, "RPBE": 3.86}, {"member": "amorphous Ta₄N₅", "note": "Its record has doubts on 1 of 6 places.", "r²SCAN": 3.18, "PBEsol": 2.75, "RPBE": 3.1}], "agreement": {"margin": 0.05, "all methods": {"on_each_member's_sign": {"agree": 4, "disagree": 0}, "on_each_pair's_order": {"agree": 6, "disagree": 0}}, "PBEsol against r²SCAN": {"on_each_member's_sign": {"agree": 4, "disagree": 0}, "on_each_pair's_order": {"agree": 6, "disagree": 0}, "mean_difference": -0.258, "mean_absolute_difference_as_percent_of_the_mean_size": 9.2, "mean_absolute_difference_in_changes_between_members_as_percent_of_their_mean_size": 12.3}, "RPBE against r²SCAN": {"on_each_member's_sign": {"agree": 4, "disagree": 0}, "on_each_pair's_order": {"agree": 6, "disagree": 0}, "mean_difference": -0.118, "mean_absolute_difference_as_percent_of_the_mean_size": 4.2, "mean_absolute_difference_in_changes_between_members_as_percent_of_their_mean_size": 5.9}}}]}